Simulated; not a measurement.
{"formula": "Ba2FeInO6", "space_group": "Fm-3m", "property": "magnetic ordering temperature, exchange couplings and magnons", "method": {"name": "r²SCAN linear response, with a classical Monte Carlo", "program": "The DFT code and UppASD 6.0.2"}, "notes": ["These values belong to the calculated collinear order, which may well not be the real one, and another order would have others.", "The spins are turned slightly, with all the electrons free to relax, and the energy is mapped on E = −Σ J e·e over pairs of unit vectors, so a positive J favours parallel spins.", "The response leaves out the U with which the crystal was relaxed.", "The model leaves out anisotropy, which can hold a collinear order against a small gain.", "The Curie–Weiss temperature is much rougher than an ordering temperature, and can have the wrong sign where couplings compete.", "A coupling's neighbours are the number of such pairs that an atom of its first site has, on average.", "The remaining notes are on the crystal's structure and ground state.", "r²SCAN+U can choose the wrong magnetic order, or give one to a crystal that really has none."], "caution": "Some of these results are doubtful; see the notes after them.", "values": {"curie_temperature_K": null, "mean_field_temperature_K": null, "curie_weiss_temperature_K": -3.2, "model_keeps_the_order": false, "magnon_bandwidth_meV": null, "mean_spins_with_what_they_induce_μB": {"Fe": 3.09}, "chief_couplings": [{"pair": "Fe–Fe", "distance_Å": 5.74, "neighbours": 12, "J_meV": -0.46}, {"pair": "Fe–Fe", "distance_Å": 8.11, "neighbours": 6, "J_meV": 0.11}, {"pair": "Fe–Fe", "distance_Å": 9.94, "neighbours": 24, "J_meV": 0.08}, {"pair": "Fe–Fe", "distance_Å": 11.47, "neighbours": 12, "J_meV": 0.13}]}, "structure": {"cell": {"a": 8.113}, "sites": [["Ba", "8c", 0.25, 0.25, 0.25], ["Fe", "4a", 0, 0, 0], ["In", "4b", 0.5, 0.5, 0.5], ["O", "24e", 0.235, 0, 0]], "relaxed_in": "r²SCAN+U (U = 2.5 eV on Fe)", "starting_structure": "a calculated one from the Alexandria database"}, "ground_state": {"method": "r²SCAN+U", "program": "dft", "energy_above_hull_meV_per_atom": 45, "magnetic_order": "ferromagnetic"}, "notes_on_the_results": {"notes": ["An oxide or a halide without a gap is often a false metal, whose couplings can be far from the real crystal's.", "In this calculation it is a metal.", "All of one atom's couplings add up to: Fe −0.84 meV. The model fades them out between 12 and 24 Å, and each sum is of the faded ones, though the chief couplings are given whole. Couplings that aren't listed change these sums markedly.", "Cooled in UppASD, the model ends in another collinear order, 2.2 meV per spin below this order. In that state the Fe–Fe pairs at 5.74 Å that are parallel in this order have a mean cosine of −0.33, and the Fe–Fe pairs at 9.94 Å that are parallel in this order have a mean cosine of −0.33.", "In a classical Monte Carlo (UppASD) the cooled state orders at 9.9 K, against 14 K in mean field. Since that state isn't the collinear order that was calculated, neither of its temperatures is given as a value. Couplings from small turns may not hold so far from the calculated order, so they suggest only that turning some spins would lower it.", "The response is on a k-mesh of 729 points, with a smearing of 0.1 eV.", "A metal's distant couplings converge slowly. In our test on 142 metals of up to 16 atoms, by the force theorem, a k-mesh 1.5 times as fine, with the couplings faded out by 36 Å, changed the mean-field temperature by a median 1%. It changed those stiffnesses and magnon speeds that we would give as values by a median 3%, and one in ten by over 14%, and it reversed the order's stability against small turns in 9 of the metals.", "The remaining notes are on the crystal's structure and ground state.", "The crystal comes out as a metal with its U, which suits insulators: a U favours moments, and an order of charges or orbitals that would open a gap can be missed."]}, "run_times": {"this_property": ["r²SCAN single point (10 atoms, 5×5×5 k-mesh, spin-polarised, light settings): 7 s on 4 vCPUs (AMD EPYC).", "r²SCAN single point with exchange couplings (10 atoms, 9×9×9 k-mesh, spin-polarised): 3.4 min on 8 vCPUs (Intel Xeon).", "UppASD, classical Heisenberg Monte Carlo temperature scan with the model's ground state (1 spin and 214 couplings per cell, supercells of some thousands of spins): 3.8 min on 2 vCPUs (Intel Xeon).", "Together these used 35 vCPU-minutes."]}}